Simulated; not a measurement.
{"formula": "Co4AlGe3", "space_group": "R3", "property": "magnetic moments under pressure", "method": {"name": "r²SCAN, from cells of slightly less and more volume with the shape and atoms relaxed, at 0 K", "program": "dft", "known_error": "In our tests of r²SCAN on three strongly magnetic metals, the net moment's fall with pressure was within 12% of the measured one in two of them, but three times too small in YFe₂, and in 29 crystals whose d ln m/d ln V was 1 or more, another meta-GGA found no magnetic order in half, and typically differed by a factor of two in the rest."}, "notes": ["The remaining notes are on the crystal's structure and ground state.", "r²SCAN puts the magnetic metals Cr, Fe and Co too low in energy beside many of their compounds, so one that has been made can seem unstable, most of all where that element is among its competing phases.", "r²SCAN can give a metal moments that are too large, or that the real one lacks, and can choose the wrong order."], "caution": "Some of these results are doubtful; see the notes after them.", "values": {"log_moment_slope_with_log_volume": 0.74, "hydrostatic_bulk_modulus_GPa": 175}, "structure": {"cell": {"a": 6.46, "c": 8.062}, "sites": [["Co", "3a", 0, 0, 0], ["Co", "9b", 0.0146, 0.2581, 0.477], ["Al", "3a", 0, 0, 0.7009], ["Ge", "9b", 0.0985, 0.7114, 0.9111]], "relaxed_in": "r²SCAN", "starting_structure": "a calculated one, made by putting other elements into a structure from the Materials Project or the Crystallography Open Database and relaxing it with the learned potential PET-OMat"}, "ground_state": {"method": "r²SCAN", "program": "dft", "energy_above_hull_meV_per_atom": 54, "magnetic_order": "ferromagnetic"}, "notes_on_the_results": {"notes": ["With 2% less and more volume (steps of 0.02 in ln V), and the shape and atoms relaxed, in the same magnetic order, the pressure changes by +3.68 and −3.34 GPa, which is a bulk modulus of 175 GPa. Each 1% of volume changes a by 0.32% and c by 0.36%.", "The integral of the spin density's size, which is 0.51 μB per atom, changes by −1.54% when squeezed and by +1.44% when stretched, so d ln m/d ln V is 0.74. The net moment changes by −0.006 and +0.001 μB per formula unit.", "Its elastic constants didn't settle whether the structure is mechanically stable, and these results are for it with its symmetry kept."]}, "run_times": {"this_property": ["r²SCAN relaxation in a fixed cell, 5 runs (8 atoms, 896 k-points, spin-polarised): from 27 s (2 steps) to 65 s (4 steps) on 16 vCPUs (AMD EPYC), summing to 3.3 min."]}}